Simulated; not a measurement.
{"formula": "Al2HfO5", "space_group": "Cmcm", "property": "spin–orbit splittings at the band edges", "method": {"name": "r²SCAN with spin–orbit coupling", "program": "dft", "known_error": "In our tests on 11 semiconductors with no atom heavier than tellurium, r²SCAN's split-off energies were typically 5% under the measured ones (in Carrier and Wei, arXiv:cond-mat/0403409), while its gaps are usually too narrow, and its spin splittings have had only one test against measurement (Sakano et al., arXiv:1205.3005)."}, "notes": ["The bands, and so the gap, were made self-consistent with spin–orbit coupling, with no atom moved.", "The crystal has an inversion, which with time reversal keeps every level twofold, so no band's spins are split.", "The remaining notes are on the crystal's structure and ground state.", "The gap in r²SCAN is typically 20 to 30% too narrow, by our tests."], "values": {"r²SCAN_gap_without_the_coupling_eV": 5.82, "r²SCAN_gap_with_the_coupling_eV": 5.82, "valence_top_at": "Γ", "conduction_bottom_at": "Γ", "valence_spin_splitting_meV": 0, "valence_spin_splitting_coefficient_α_eV_Å": 0, "conduction_spin_splitting_meV": 0, "conduction_spin_splitting_coefficient_α_eV_Å": 0}, "structure": {"cell": {"a": 3.634, "b": 9.515, "c": 10.216}, "sites": [["Al", "8f", 0, 0.1368, 0.0474], ["Hf", "4c", 0, 0.8119, 0.25], ["O", "4c", 0, 0.2224, 0.25], ["O", "8f", 0, 0.0403, 0.6127], ["O", "8f", 0, 0.3102, 0.5618]], "relaxed_in": "r²SCAN", "starting_structure": "a calculated one from the Materials Project"}, "ground_state": {"method": "r²SCAN", "program": "dft", "energy_above_hull_meV_per_atom": 96, "magnetic_order": "none"}, "notes_on_the_results": {"notes": ["Without the coupling, neither edge is a threefold level that lies clear of the other bands, so no split-off energy is given."]}, "run_times": {"this_property": ["r²SCAN+SOC single point with band energies (16 atoms, 80 k-points, with a search for the band edges over many further k-points): 7 s on 16 vCPUs (AMD EPYC)."]}}